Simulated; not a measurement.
{"formula": "C7H7CoNO6", "space_group": "C2/c", "property": "effective masses", "method": {"name": "r²SCAN+rVV10 without spin–orbit coupling or phonons, as the bare bands' conductivity masses, averaged over each edge's carriers at 300 K", "program": "The DFT code and BoltzTraP2 26.3.1", "known_error": "We have no test on magnets or on bands as narrow as its electrons' and holes', whose masses depend strongly on the functional, and whose real carriers often hop as small polarons."}, "notes": ["The layers lie in the ab plane.", "A carrier's mass is the harmonic mean over directions.", "The distance to the next band is the least at one k-point, among the states within 0.1 eV of the edge.", "The moments are held in their order, which a real crystal may have lost at 300 K. Another order, even of nearly the same energy, can halve or double a heavy mass.", "Values are capped at 50 mₑ. A heavier mass is only rough, and the interpolation's noise can make it far too light.", "Coordinates of k are in the reciprocal axes of the conventional cell.", "The remaining notes are on the crystal's structure and ground state.", "Without a U, the gap in r²SCAN+rVV10 of a compound with moments on an open d shell can be several times too narrow.", "r²SCAN+rVV10 can choose the wrong magnetic order, or give one to a crystal that really has none."], "caution": "Some of these results are doubtful; see the notes after them.", "values": {"electron_mass_mₑ": 4.1, "electron_masses_by_direction_mₑ": {"at 14° from c": 3.0, "along b": 5.0, "at 14° from the normal to the bc plane": 5.1}, "electron_mass_within_layers_mₑ": 4.6, "electron_density_of_states_mass_mₑ": 5.2, "effective_density_of_conduction_states_at_300_K_per_cm3": 2.9e+20, "conduction_bottom_at": "near k = (0.51, 0.01, −0.45)", "distance_to_the_next_conduction_band_of_its_spin_eV": 0.01, "hole_mass_mₑ": "over 50", "hole_masses_by_direction_mₑ": {"at 11° from [101]": "over 50", "across that direction": "over 50"}, "hole_mass_within_layers_mₑ": "over 50", "hole_density_of_states_mass_mₑ": 23, "effective_density_of_valence_states_at_300_K_per_cm3": 2.8e+21, "valence_top_at": "zone-boundary point k = (0, 0, 0.5)", "distance_to_the_next_valence_band_of_its_spin_eV": 0.04}, "structure": {"cell": {"a": 9.773, "b": 11.949, "c": 7.216, "beta": 105.64}, "sites": [["N", "4e", 0, 0.1544, 0.25], ["H", "4e", 0, 0.8301, 0.25], ["H", "8f", 0.0656, 0.3966, 0.6109], ["H", "8f", 0.1132, 0.2718, 0.5975], ["H", "8f", 0.2029, 0.1454, 0.2187], ["Co", "4e", 0, 0.3354, 0.25], ["C", "4e", 0, 0.9208, 0.25], ["C", "8f", 0.1141, 0.0966, 0.2357], ["C", "8f", 0.1201, 0.0198, 0.7401], ["C", "8f", 0.2459, 0.4224, 0.2643], ["O", "8f", 0.0358, 0.3252, 0.5451], ["O", "8f", 0.1306, 0.4764, 0.2215], ["O", "8f", 0.253, 0.1796, 0.6908]], "relaxed_in": "r²SCAN+rVV10", "starting_structure": "a measured one from the Crystallography Open Database"}, "ground_state": {"method": "r²SCAN+rVV10", "program": "dft", "energy_above_hull_meV_per_atom": 146, "magnetic_order": "antiferromagnetic"}, "notes_on_the_results": {"notes": ["Holes, whose edge lies at the zone-boundary point k = (0, 0, 0.5): 230 mₑ at 11° from [101] and 150 across that direction, with a harmonic mean of 170. Within the layers the mass runs from 150 mₑ along b to 170 along a, with a harmonic mean of 160. Their density-of-states mass, with all bands and valleys, is 23.3 mₑ. At the edge's own wavevector, the next band of its spin lies 0.07 eV lower. Among the states within 0.1 eV of the edge, that vertical distance falls to about 0.04 eV.", "The gap of these bands, 1.79 eV, is well under HSE06's, 3.75, but HSE06 can overstate the gaps of such compounds, so either may be the nearer."]}, "run_times": {"this_property": ["r²SCAN+rVV10 single point with band energies, 6 runs (44 atoms, 96 k-points, spin-polarised): from 36 s (bands at 1 k-point) to 2.9 min (bands at 320 k-points) on 16 vCPUs (AMD EPYC), summing to 10 min.", "BoltzTraP2, band interpolation and Boltzmann transport (44 atoms, 12 bands, 316 irreducible k-points): 7 s on 4 vCPUs (AMD EPYC).", "Together these used 2.8 vCPU-hours."]}}